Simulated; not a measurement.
{"formula": "C6H10N4O4", "space_group": "P-1", "property": "spin–orbit splittings at the band edges", "method": {"name": "r²SCAN with spin–orbit coupling", "program": "dft", "known_error": "In our tests on 11 semiconductors with no atom heavier than tellurium, r²SCAN's split-off energies were typically 5% under the measured ones (in Carrier and Wei, arXiv:cond-mat/0403409), while its gaps are usually too narrow, and its spin splittings have had only one test against measurement (Sakano et al., arXiv:1205.3005)."}, "notes": ["The bands, and so the gap, were made self-consistent with spin–orbit coupling, with no atom moved.", "The crystal has an inversion, which with time reversal keeps every level twofold, so no band's spins are split.", "Coordinates of k are in the reciprocal axes of the conventional cell."], "caution": "The crystal's structure or ground state is in some doubt; see the notes after the results.", "structure": {"cell": {"a": 7.06, "b": 7.341, "c": 8.51, "alpha": 88.39, "beta": 85.49, "gamma": 68.49}, "sites": [["C", "2i", 0.1495, 0.1106, 0.1085], ["C", "2i", 0.1569, 0.574, 0.2419], ["C", "2i", 0.185, 0.8836, 0.3153], ["C", "2i", 0.248, 0.6276, 0.5072], ["C", "2i", 0.2735, 0.9509, 0.5523], ["C", "2i", 0.2928, 0.7596, 0.6097], ["H", "2i", -0.0038, 0.6298, 0.2177], ["H", "2i", 0.0408, 0.2363, 0.1731], ["H", "2i", 0.1146, 0.1135, 0.9867], ["H", "2i", 0.1976, 0.4292, 0.294], ["H", "2i", 0.2508, 0.5691, 0.1332], ["H", "2i", 0.3048, 0.1037, 0.1172], ["H", "2i", 0.2929, 0.2129, 0.5957], ["H", "2i", 0.3544, 0.0407, 0.7498], ["H", "2i", 0.3823, 0.423, 0.823], ["H", "2i", 0.4774, 0.2916, 0.9657], ["O", "2i", 0.1313, 0.9317, 0.1715], ["O", "2i", 0.2563, 0.4629, 0.5448], ["O", "2i", 0.3937, 0.7905, 0.8476], ["O", "2i", 0.405, 0.2954, 0.8722], ["N", "2i", 0.1949, 0.6997, 0.3564], ["N", "2i", 0.2181, 0.0082, 0.4054], ["N", "2i", 0.3066, 0.0789, 0.6404], ["N", "2i", 0.3527, 0.6844, 0.7512]], "relaxed_in": "r²SCAN+rVV10", "starting_structure": "a measured one from the Crystallography Open Database"}, "values": {"r²SCAN_gap_without_the_coupling_eV": 1.75, "r²SCAN_gap_with_the_coupling_eV": 1.75, "valence_top_at": "zone-boundary point k = (0.5, 0, 0.5)", "conduction_bottom_at": "zone-boundary point k = (0, 0, 0.5)", "valence_spin_splitting_meV": 0, "valence_spin_splitting_coefficient_α_eV_Å": 0, "conduction_spin_splitting_meV": 0, "conduction_spin_splitting_coefficient_α_eV_Å": 0}, "ground_state": {"method": "r²SCAN+rVV10", "program": "dft", "energy_above_hull_meV_per_atom": 257, "magnetic_order": "none"}, "notes_on_the_results": {"notes": ["Without the coupling, neither edge is a threefold level that lies clear of the other bands, so no split-off energy is given.", "The remaining notes are on the crystal's structure and ground state.", "Its volume ends 9% smaller than in the measured structure from which it began. The calculation leaves out thermal and zero-point expansion.", "Another structure of this formula, a measured one (COD 4504947) in space group P-1 too, made of separate C₃H₃O₃N₃ and C₃H₇ON groups, lies 148 meV per atom below the crystal.", "In our tests on crystals of molecules, so narrow a gap in r²SCAN+rVV10 was typically 25 to 40% narrower than HSE06's, which may itself be too narrow."]}, "run_times": {"this_property": ["r²SCAN single point, 2 runs (48 atoms): 6 s (24 k-points) and 12 s (120 k-points) on 16 vCPUs (AMD EPYC).", "r²SCAN single point with band energies, 2 runs (48 atoms, 24 k-points): 6 s (bands at 15 k-points) and 19 s (bands at 105 k-points) on 16 vCPUs (AMD EPYC).", "r²SCAN+SOC single point with band energies (48 atoms, 24 k-points, with a search for the band edges over many further k-points): 13 s on 16 vCPUs (AMD EPYC).", "Together these used 15 vCPU-minutes."]}}